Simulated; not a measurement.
{"formula": "Ti2PdCu3Al2", "space_group": "P-4m2", "property": "optical response and colour of a metal", "method": {"name": "r²SCAN", "program": "dft", "known_error": "In our tests on 21 metals, its reflectance near 633 nm missed the measured one by 4 percentage points in the median, but by 19 to 28 in copper, TiN and AuAl₂, and in an earlier test by 38 in VN."}, "notes": ["The spectrum is that of independent particles, without local fields or spin–orbit coupling. The free electrons' damping isn't calculated, but taken as 0.1 eV. The transitions between bands are smeared by 0.1 eV, and their lifetimes, which would smooth peaks and dips, are left out.", "A reflectance is a flat surface's at normal incidence, and the colour is that of its mirror reflection in daylight. They and ε are means over polarisations. The film is free-standing and has that mean ε, and the sunlight is AM1.5G. The sphere is far smaller than the wavelength, and a value for a range is a mean over photon energy. The dip is the lowest clear local minimum from 390 to 750 nm, and its place is only rough.", "r²SCAN puts the filled d bands of Cu too high, so any transitions from them begin too low, in a true metal by some tenths of an eV.", "The lowest plasmon is taken as the first energy at which ε₁ rises through zero with an ε₂ under 2, or under 5 if that zero is sharp. The strongest peak of energy loss can lie far higher. Over 8 eV ε₁ often grazes zero, so the plasmon can be many eV wide, and another zero could have counted. Its energy hasn't been tested against measurement."], "values": {"unscreened_plasma_energy_of_free_electrons_eV": 3.54, "least_unscreened_plasma_energy_over_polarisations_eV": 3.47, "polarisation_of_plasmon_and_onset": "none, as they are those of the mean ε", "lowest_plasmon_eV": 15.61, "interband_onset_eV": null, "reflectance_percent": {"450 nm": 39, "550 nm": 40, "633 nm": 44, "650 nm": 45}, "permittivity_at_633_nm": {"ε1": 2.1, "ε2": 13}, "dip_in_reflectance": {"wavelength_nm": 420, "reflectance_percent": 38}, "interband_ε2": {"0.5 eV": 43, "0.75 eV": 32, "1 eV": 30, "1.25 eV": 28, "1.5 eV": 20, "2 eV": 13, "3 eV": 11, "5 eV": 14}, "colour_CIELAB": {"L*": 70, "a*": 1, "b*": 3, "C*": 3}, "sunlight_absorbed_by_an_opaque_piece_percent": 49, "daylight_through_a_10_nm_film_percent": 35, "width_of_hyperbolic_range_eV": 0.0, "absorption_of_a_small_sphere_in_water_um2_per_um3": {"400 to 700 nm": 15, "700 to 1350 nm": 6.5}, "mean_interband_ε2_from_800_to_2500_nm": 29}, "structure": {"cell": {"a": 4.268, "c": 6.064}, "sites": [["Ti", "2g", 0, 0.5, 0.2577], ["Pd", "1a", 0, 0, 0], ["Cu", "1b", 0.5, 0.5, 0], ["Cu", "1c", 0.5, 0.5, 0.5], ["Cu", "1d", 0, 0, 0.5], ["Al", "2g", 0, 0.5, 0.7454]], "relaxed_in": "r²SCAN", "starting_structure": "a calculated one from the Open Quantum Materials Database"}, "ground_state": {"method": "r²SCAN", "program": "dft", "energy_above_hull_meV_per_atom": 0, "magnetic_order": "none"}, "notes_on_the_results": {"notes": ["The free electrons' plasma energy is 3.54 eV (3.6 across c and 3.5 along c). The mean ε₁ first rises through zero at 0.81 eV, but with an ε₂ of 33 that is too damped to count as a plasmon. The lowest zero that is sharp, or has little loss, is the plasmon at 15.61 eV.", "Up to 8 eV, the mean ε₂ of the transitions between bands has a local peak of 16 at 3.7 eV. It is already over 1 at 0.3 eV, the lowest energy that is looked at, so no onset is given. A clear window, in which it stays under 1 just above the plasmon, is looked for only where the plasmon lies under 5 eV.", "The absorption of a small sphere of it in water has no strong, clear peak between 0.5 and 5 eV, but rises to 37 μm² per μm³ by 5 eV. The sphere's plasmon needs ε₁ near −3.5 and a small ε₂.", "From 4.51 eV to 4.67 eV, ε₁ is negative for one polarisation and positive for another, and that is the widest of several such stretches. But to count as hyperbolic it has to be larger in size than ε₂ in both, and no such range is 0.05 eV wide. Within that stretch it comes nearest at 4.66 eV, where ε is 0.17 + 15i across c and −0.18 + 14i along c."]}, "run_times": {"this_property": ["r²SCAN single point with independent-particle optics (8 atoms, 490 k-points, 50 empty bands, k·p interpolation between the k-points): 13 min on 4 vCPUs (AMD EPYC)."]}}